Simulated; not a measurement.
{"formula": "Cs2ZnGe3S8", "space_group": "P2_1/c", "property": "the gap in a hybrid that is tuned to an exact condition in this crystal", "method": {"name": "an optimally tuned hybrid, starting from the crystal as relaxed in r²SCAN+rVV10", "program": "Our DFT code; Quantum ESPRESSO 7.5 and the patched development version 8.0dev_s227 for the tuning; Wannier90 4.0.3", "run_in": "an optimally tuned hybrid with r²SCAN's spin–orbit coupling", "in_general": "It is a PBE-based variant of Wing et al.'s hybrid (arXiv:2012.03278). Exact exchange has a share 1/ε∞ at long range. At short range it is tuned until removing an electron from a valence Wannier function costs its level's depth. Elements beyond Ni bring spin–orbit coupling. On 16 simple solids' measured cells, ours missed measured gaps by 0.13 eV on average, 0.4 at worst, allowing for omitted zero-point motion. Quantum ESPRESSO gives the energies, Wannier90 the function, pydefect the images' term and our DFT code the bands. Our own scripts find the share and the function's level and spread, and take spin–orbit coupling and off-mesh edges from a simpler hybrid.", "caveats": ["With r²SCAN's permittivity in place of a hybrid's, this version's gaps lay 0.1 eV under the published method's on average in 16 solids, and 0.3 eV under at most."]}, "notes": ["The crystal as relaxed in r²SCAN+rVV10 was calculated, with no atom moved, in a hybrid based on PBE whose share of exact exchange changes smoothly with the distance between electrons, from one value to another, and is half-way at 1.3 Å. That distance, set by a range parameter of 0.2 per bohr, is held fixed. Quantum ESPRESSO and Wannier90 tuned the share, and our DFT code gave the bands."], "caution": "Some of these results are doubtful; see the notes after them.", "values": {"band_gap_by_the_optimally_tuned_hybrid_in_eV": 4.09, "excess_of_the_least_direct_gap_over_the_band_gap_by_the_optimally_tuned_hybrid_in_eV": null, "tuned_share_of_exact_exchange_at_short_range_in_%": 32.9, "spread_of_the_Wannier_function_that_it's_tuned_on_in_Å²": 2.5}, "structure": {"cell": {"a": 7.254, "b": 16.974, "c": 15.147, "beta": 125.58}, "sites": [["Cs", "4e", 0.1738, 0.0588, 0.3909], ["Cs", "4e", 0.2118, 0.6523, 0.4404], ["Zn", "4e", 0.1977, 0.1462, 0.7375], ["Ge", "4e", 0.3107, 0.6467, 0.7697], ["Ge", "4e", 0.4689, 0.0217, 0.1966], ["Ge", "4e", 0.4718, 0.6843, 0.207], ["S", "4e", 0.1984, 0.6453, 0.8757], ["S", "4e", 0.1578, 0.5433, 0.6508], ["S", "4e", 0.157, 0.7501, 0.1521], ["S", "4e", 0.3261, 0.0333, 0.8474], ["S", "4e", 0.317, 0.2358, 0.3357], ["S", "4e", 0.3515, 0.1417, 0.12], ["S", "4e", 0.3463, 0.5638, 0.1297], ["S", "4e", 0.32, 0.1483, 0.6264]], "relaxed_in": "r²SCAN+rVV10", "starting_structure": "a calculated one from the Open Quantum Materials Database"}, "notes_on_the_results": {"notes": ["At long range the share is 23.4%, the inverse of the electronic permittivity, which by perturbation theory in r²SCAN is 4.28, the mean of the principal values 3.65, 4.41 and 4.78.", "The share at short range was tuned on a Wannier function of the topmost isolated valence bands (21 per formula unit). Of the functions nearest to S, which make up 96% of the levels near the valence top, it had the highest mean level in a first trial. Its centre is at S, and its spread is 2.50 Å².", "In exact theory, taking an electron out of the highest filled level costs just that level's depth. A solid's bands are too spread out to show whether a hybrid obeys this, so it is asked of the function. In a cell of 112 atoms, with 0.33 eV added for the hole's periodic images, taking the electron out cost 0.08 eV more than the depth at a share of 29%, and within 0.01 eV of the depth at a share of 33%. A straight line through those gives the tuned share, 32.9%. An error of a tenth in the images' term would move that by 1.6 points.", "Band gap in the tuned hybrid, with r²SCAN's change from spin–orbit coupling: 4.09 eV. Without the coupling the band gap is 4.09 eV, indirect, from a point near k = (0.5, 0, −0.72) to Γ. The least direct gap is 4.17 eV, at Γ. Here k is in the reciprocal axes of the conventional cell.", "The hybrid's own run with the coupling didn't finish, so the change that the coupling makes is r²SCAN's. Where that change is large, the gap may be up to 0.2 eV too wide. Whether it is direct with the coupling isn't known."], "on_the_method": {"caveats": ["The hybrid's own run with the coupling didn't finish, so the change that the coupling makes is r²SCAN's. Where that change is large, the gap may be up to 0.2 eV too wide."]}}, "run_times": {"this_calculation": ["Our DFT code, r²SCAN DFPT permittivity and Born charges with their ground state (56 atoms, 12 k-points, further k-points of its own for the field's response): 2.5 min on 16 vCPUs (Intel Xeon).", "pydefect, image-charge correction: 1 s on 4 vCPUs (AMD EPYC).", "Our DFT code, PBE-based global hybrid single point with band energies (56 atoms, 4 k-points, bands at 7 k-points): 51 min on 32 vCPUs (AMD EPYC).", "Our DFT code, range-separated hybrid single point (56 atoms, 4 k-points): 3.6 min on 32 vCPUs (AMD EPYC).", "Our DFT code, r²SCAN+SOC single point with band energies (56 atoms, 6 k-points, with a search for the band edges over many further k-points): 1.8 min on 16 vCPUs (AMD EPYC).", "Our DFT code, check of an input that wasn't run, unfinished: 36 s on 32 vCPUs (AMD EPYC).", "Our DFT code, r²SCAN single point, 2 runs (56 atoms): 27 s (8 k-points) and 47 s (36 k-points) on 16 vCPUs (Intel Xeon).", "Our DFT code, r²SCAN single point with band energies, 3 runs (56 atoms, 8 k-points): from 26 s (bands at 17 k-points) to 2.3 min (bands at 34 k-points) on 16 vCPUs, summing to 3.4 min."]}}